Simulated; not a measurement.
{"formula": "Ba8Pt3S", "space_group": "R-3m", "property": "relaxed structure and formation energy", "method": {"name": "r²SCAN+rVV10", "program": "our DFT code", "known_error": "On layered crystals in our tests, it missed measured formation enthalpies by 0.08 eV per atom and volumes by 1.9% on average. Its competing phases and elements may have used any of our builds. Put on one zero, their energies agreed within 0.13 meV per atom in nine of ten, but about one magnetic run in fifty ended in another state."}, "notes": ["A learned potential took the relaxation's first steps, and DFT finished it. No distortion of lower symmetry was looked for, except any that an order of spins or orbitals brings, so the crystal may be unstable against one.", "The values with spin–orbit coupling rest on a further run, with no atom moved and the spins started along c. All the others leave it out. In our tests on six compounds, our DFT code and VASP differed by 0.01 eV per atom on average in the coupling's effect on the formation energy.", "In our tests the cohesive energies of 22 transition metals missed by 0.4 eV per atom on average, and a compound carries its elements' errors in proportion.", "The states at the Fermi level are averaged over about 0.1 eV.", "A label such as Ba1 counts that element's sites, in the structure's order.", "The formation energy is relative to bcc Ba, fcc Pt and orthorhombic S₈."], "structure": {"cell": {"a": 9.116, "c": 22.409}, "sites": [["Ba", "6c", 0, 0, 0.2431], ["Ba", "18h", 0.1648, 0.8352, 0.0915], ["Pt", "9d", 0.5, 0, 0.5], ["S", "3b", 0, 0, 0.5]], "relaxed_in": "r²SCAN+rVV10", "before_relaxation": {"source": "a calculated one from the Alexandria database", "space_group": "R-3m", "cell": {"a": 9.292, "c": 22.607}, "sites": [["Ba", "6c", 0, 0, 0.2425], ["Ba", "18h", 0.1652, 0.8348, 0.092], ["Pt", "9d", 0.5, 0, 0.5], ["S", "3b", 0, 0, 0.5]]}}, "values": {"formation_energy_eV_per_atom": -0.878, "cohesive_energy_eV_per_atom": 4.15, "band_gap_eV": 0.0, "states_at_fermi_level_per_eV_per_atom": 0.62, "unenhanced_sommerfeld_coefficient_mJ_per_K2_per_mol_of_atoms": 1.46, "density_g_per_cm3": 5.3, "volume_Å3_per_atom": 44.8, "magnetic_order": "ferrimagnetic", "kind_of_order_is_decided_in_this_method": false, "net_moment_μB_per_formula_unit": 0.29, "formation_energy_with_spin_orbit_eV_per_atom": -0.844, "band_gap_with_spin_orbit_eV": 0.0, "dimensions_of_bonding": 2, "is_polar": false, "nearest_neighbours_Å": {"Ba–Pt": 3.11, "Ba–S": 3.15}, "neighbours": {"Ba1": "3 Pt at 3.14 Å", "Ba2": "2 Pt at 3.11 Å and 1 S at 3.15 Å", "Pt": "6 Ba (4 at 3.11 and 2 at 3.14 Å) [octahedron, angles 86 to 94°]", "S": "6 Ba at 3.15 Å [SBa₆ octahedron, angles 86 to 94°]"}, "energy_above_hull_meV_per_atom": null}, "notes_on_the_results": {"notes": ["The energy above the hull has no value, since the competing phases weren't searched for spins that no one atom holds, which could lower them too. Nor were the elements, so the formation energy may be too low. The crystal's state without spin lies at least 46 meV per atom above the hull, by our list of measured and predicted phases in the same method, and perhaps much more.", "The strongest bonds, judged by their lengths, form layers, and the shortest contact between those is Ba–Ba at 4.86 Å.", "The magnetic order is undecided, since the lowest states are too close to rank with confidence. The spin density's absolute value adds up to 1.73 μB per formula unit, and the moments within atomic spheres, without their signs, to 0.12. Before it's relaxed, this state lies 3.3 meV per atom below the one without spin, and 3.3 on a finer k-mesh. DFT often gives a metal weak moments that the real one lacks, so this one's may not be real.", "Its states at the Fermi level have no value with spin–orbit coupling, since the ground state and the further runs with it and without it don't all have the same net moment, which may or may not be the coupling's doing."]}, "run_times": {"relaxation_and_ground_state": ["The learned potential PET-MAD, first guess at the structure, which DFT may not use (12 atoms): 15 s on 4 vCPUs (AMD EPYC).", "Our DFT code, r²SCAN+rVV10 single point, 2 runs (12 atoms): 14 s (4×4×4 k-mesh, light settings) and 48 s (16 k-points, spin-polarised) on 4 vCPUs (AMD EPYC).", "Our DFT code, r²SCAN+rVV10 single point, 7 runs (spin-polarised, light settings): from 12 s (12 atoms, 4×4×4 k-mesh) to 59 s (24 atoms, 32 k-points) on 16 vCPUs (AMD EPYC), summing to 2.9 min.", "Our DFT code, r²SCAN+rVV10 relaxation, 3 runs: from 12 s (12 atoms, 4×4×4 k-mesh, 5 steps) to 2.3 min (24 atoms, 108 k-points, spin-polarised, 4 steps) on 16 vCPUs (AMD EPYC), summing to 2.8 min.", "Our DFT code, r²SCAN+rVV10 single point, 13 runs: from 38 s (12 atoms, 432 k-points) to 14 min (24 atoms, 32 k-points, spin-polarised, light settings) on 4 vCPUs (Intel Xeon), summing to 65 min.", "Our DFT code, r²SCAN+rVV10 relaxation (12 atoms, 6×6×6 k-mesh, spin-polarised, 4 steps): 1.8 min on 16 vCPUs (Intel Xeon).", "Our DFT code, r²SCAN+rVV10 single point with band energies (12 atoms, 6×6×6 k-mesh, bands at 60 k-points, spin-polarised): 3.4 min on 4 vCPUs (Intel Xeon).", "Our DFT code, r²SCAN+rVV10 single point with density of states (12 atoms, 50 k-points, 400-point k-mesh for the density of states, spin-polarised): 71 s on 4 vCPUs (Intel Xeon).", "Our DFT code, r²SCAN+rVV10+SOC single point with density of states (12 atoms, 50 k-points, 400-point k-mesh for the density of states): 8.8 min on 16 vCPUs (Intel Xeon).", "Together these used 9.0 vCPU-hours."]}}